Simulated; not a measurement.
{"formula": "Cs3KAu2Bi2", "space_group": "Pm", "property": "electric field gradients and quadrupole couplings", "method": {"name": "r²SCAN+rVV10", "program": "dft", "known_error": "These runs use's own PAW data, which differ from the ground state's."}, "notes": ["Spin–orbit coupling is left out, which can move the gradients at and beside Au and Bi. In our tests it moved some heavy elements' by next to nothing, and Bi's in Bi₂Se₃ by over half."], "caution": "The crystal's structure or ground state is in some doubt; see the notes after the results.", "values": {"sites": {"Cs1": {"Vzz_1e21_V_per_m2": 2.64, "asymmetry": 0.03, "isotope": "133Cs", "quadrupole_coupling_size_MHz": 0.219, "highest_NQR_line_MHz": 0.047}, "Cs2": {"Vzz_1e21_V_per_m2": -5.59, "asymmetry": 0.69, "isotope": "133Cs", "quadrupole_coupling_size_MHz": 0.464, "highest_NQR_line_MHz": 0.094}, "Cs3": {"Vzz_1e21_V_per_m2": -6.0, "asymmetry": 0.58, "isotope": "133Cs", "quadrupole_coupling_size_MHz": 0.497, "highest_NQR_line_MHz": 0.103}, "K": {"Vzz_1e21_V_per_m2": 0.32, "asymmetry": 0.06, "isotope": "39K", "quadrupole_coupling_size_MHz": 0.467, "highest_NQR_line_MHz": 0.234}, "Au": {"Vzz_1e21_V_per_m2": -46.1, "asymmetry": 0.16, "isotope": "197Au", "quadrupole_coupling_size_MHz": 610, "highest_NQR_line_MHz": 306}, "Bi1": {"Vzz_1e21_V_per_m2": -43.4, "asymmetry": 0.2, "Vzz_axis": "at 86° to its shortest bond (to Au)", "isotope": "209Bi", "quadrupole_coupling_size_MHz": 443, "highest_NQR_line_MHz": 73.6}, "Bi2": {"Vzz_1e21_V_per_m2": -28.3, "asymmetry": 0.29, "Vzz_axis": "at 87° to its shortest bond (to Au)", "isotope": "209Bi", "quadrupole_coupling_size_MHz": 289, "highest_NQR_line_MHz": 47.8}}}, "structure": {"cell": {"a": 6.548, "b": 7.156, "c": 7.433, "beta": 110.98}, "sites": [["Cs", "1a", 0, 0, 0], ["Cs", "1a", 0.3573, 0, 0.6857], ["Cs", "1b", 0.3161, 0.5, 0.4167], ["K", "1b", 0.6604, 0.5, 0.1007], ["Au", "2c", 0.8428, 0.2532, 0.5398], ["Bi", "1a", 0.6045, 0, 0.272], ["Bi", "1b", 0.0546, 0.5, 0.8282]], "relaxed_in": "r²SCAN+rVV10", "starting_structure": "a calculated one from the Open Quantum Materials Database"}, "ground_state": {"method": "r²SCAN+rVV10", "program": "dft", "energy_above_hull_meV_per_atom": 9, "magnetic_order": "none"}, "notes_on_the_results": {"notes": ["The gradients are for atoms at rest. Vzz is the tensor's principal value of largest size. A coupling is the size of eQVzz/h, for the isotope's tabulated quadrupole moment Q (Stone, IAEA, INDC(NDS)-0833, 2021, and for Bi arXiv:2503.19488). A site's number counts its element's sites in the structure's order.", "By Löwdin's projections in the DFT code, Bi1's p orbital along the axis of Vzz holds 1.42 electrons, and the two across it 1.24 each on average; Bi2's p orbital along the axis of Vzz holds 1.46 electrons, and the two across it 1.24 each on average. These counts move charge from anions to cations, so they compare only between sites with like neighbours, and to about 0.03 electron. In our tests such counts followed large changes of a gradient, but not always those of about 10%.", "The gradient at Au is less sure than the known error says. Those of linear gold(I) were 11 to 38% too small, and those of square-planar gold(III) up to 1.9 mm/s off, most of all where the measured one is near zero.", "The remaining notes are on the crystal's structure and ground state.", "The crystal's relaxation moved far from the starting structure.", "Spin–orbit coupling narrows the gap in r²SCAN+rVV10 little, if at all. In our tests on such compounds of Pb, Bi or Po, that gap was typically 20 to 30% narrower than HSE06's, which may itself be too wide.", "We don't give the band gap with spin–orbit coupling, which is in doubt."]}, "run_times": {"this_property": ["r²SCAN+rVV10 single point with electric field gradients (8 atoms, 120 k-points): 26 s on 4 vCPUs (Intel Xeon).", "r²SCAN+rVV10 single point (8 atoms, 120 k-points): 59 s on 4 vCPUs (Intel Xeon).", "Together these used 5.7 vCPU-minutes."]}}